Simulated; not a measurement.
{"formula": "CuBS2", "space_group": "I-42d", "property": "point defect", "of": {"defect": "Cr on Cu's site"}, "method": {"name": "r²SCAN supercell at one k-point, searched from several starting structures in PBEsol, corrected for its size, and set against HSE06's band edges", "program": "VASP 6.6.1, with our DFT code for the band edges and the permittivity, and pydefect 0.10.1 for the correction", "known_error": "Twenty-nine levels of Ti to Cu, nearly all in tetrahedral semiconductors, were 0.2 eV from measured ones on average, but both in gaps of over 3.5 eV were 0.8 too high; formation energies were 0.5 eV off for Schottky and Frenkel pairs, nearly all in halides, and a like calculation of neutral oxygen vacancies was 0.8 eV off."}, "notes": ["Charges from +3 to −3 were calculated, in a supercell of 64 atoms whose images lie 10.0 Å apart. There, at one mean-value k-point, away from Γ, VASP relaxed 38 defect structures with PBEsol, and then, with r²SCAN, the best at each charge that the defect held. A relaxation stops, often at its first step in the second functional, once it is predicted to gain under 4 meV more in the first or 8 meV in the second, and that gain is counted. One that runs out of steps may have up to 50 meV left. The size correction (after Kumagai and Oba) uses a static permittivity of 9.0 to 9.2 by axis.", "Where Cr has a partly filled d or f shell, its levels are less sure, since r²SCAN misplaces such a shell.", "The remaining notes are on the crystal's structure and ground state.", "r²SCAN puts Cu's and Ag's filled d levels too high, so such a compound's gap is typically 0.6 to 1.1 eV too narrow, and can close."], "caution": "Some of these results are doubtful; see the notes after them.", "values": {"host_band_gap_eV": 2.77, "stable_charges": [1, 0], "transition_levels": [{"charges": "+1/0", "above_valence_band_eV": 1.25, "below_conduction_band_eV": 1.51}], "formation_energy_with_fermi_level_at_valence_band_top_eV": {"+1": 0.98, "0": 2.23, "-2": 8.13}, "formation_energy_with_fermi_level_in_mid_gap_eV": 2.23, "growth_for_these_energies": {"favours_the_defect": "most", "chemical_potentials_from_elements_at_0_K_eV": {"Cr": -1.68, "Cu": -0.14}, "in_equilibrium_with": ["solid BS from our own calculations", "solid Cu₆B₂₄S₁₃ from our own calculations", "solid CuCr₂S₄ from the Materials Project"]}, "unpaired_electrons": {"+1": 4, "0": 5}, "capture_of_a_carrier": {"charge_before": 1, "captures": "electron", "zero_phonon_line_eV": 1.51, "relaxation_energy_eV": 0.12, "mean_phonon_energy_meV": 50, "huang_rhys_factor": 2.3, "classical_barrier_to_nonradiative_capture_eV": 4.12, "emission_peak_if_radiative_eV": 1.39, "emission_width_at_300_K_eV": 0.21}}, "structure": {"cell": {"a": 4.988, "c": 9.042}, "sites": [["Cu", "4a", 0, 0, 0], ["B", "4b", 0, 0, 0.5], ["S", "8d", 0.303, 0.25, 0.125]], "relaxed_in": "r²SCAN", "starting_structure": "a calculated one from the Materials Project"}, "ground_state": {"method": "r²SCAN", "program": "our DFT code", "energy_above_hull_meV_per_atom": 0, "magnetic_order": "none"}, "notes_on_the_results": {"notes": ["Aligned by the mean electrostatic potential, HSE06's valence-band top lies 0.72 eV below r²SCAN's, and its conduction-band bottom 0.08 eV above r²SCAN's, whose gap is 1.97 eV with the supercell's settings. Unless it is said below, a deep level stays put while those edges move, so its depth changes by that edge's shift.", "No negative state was found to be stable in the gap (though the crossing (0/−2) lies only 0.18 eV inside the conduction band).", "At a charge of +1, with four unpaired electrons and 93% of the atoms' spin on one Cr, it has 4 S at 2.33 Å, where Cu had 4 S at 2.26 Å. At a charge of 0, with five unpaired electrons and 91% of the atoms' spin on one Cr, it has 4 S at 2.35 Å, where Cu had 4 S at 2.26 Å.", "At a charge of +1 the defect can capture an electron from the conduction-band bottom, which frees 1.51 eV. The atoms then move, by 1.2 amu^½ Å in mass-weighted distance, and give 0.12 eV to phonons, so the emission peaks at 1.39 eV. Of that relaxation, 0.03 eV is the correction for the cell's size, mostly for the ions' polarisation beyond it. The motion and its forces are only those within the cell. By the forces that set off that motion, the phonons' mean energy is 50 meV, and so the Huang–Rhys factor is 2.3. That makes the band 0.18 eV wide at half its height in the cold, and 0.21 eV at 300 K. The two states' parabolas cross 4.1 eV up, which is the classical barrier to capture without light. Any error in HSE06's gap passes into these energies. Stiff modes rule the phonons' mean energy, so the Huang–Rhys factor is a lower bound. This isn't the light of a transition within Cr's own d or f shells, which wasn't calculated. In our tests in GaN, this method's emission peaks were 0.15 to 0.9 eV too low.", "With the Fermi level at the valence-band top, the formation energy is 12.12 eV at a charge of −3. By these runs that charge is never stable, and in a larger cell the defect may not keep it.", "Only the nearest neighbours are listed, so longer bonds may be left out. HSE06 often makes so wide a gap too narrow, by a few tenths of an eV or, in the widest, by over 2 eV, so levels may lie further from one edge or both than is given, and one just inside the true gap may be missed. The edges' error also passes into the formation energies of charged states, and of those with a shallow or localised carrier."]}, "run_times": {"this_property": ["Our DFT code, r²SCAN single point (8 atoms, 75 k-points): 4 s on 4 vCPUs (AMD EPYC).", "Our DFT code, HSE06 single point with band energies (8 atoms, 75 k-points, bands at 2 k-points): 20 s on 16 vCPUs (AMD EPYC).", "Our DFT code, r²SCAN single point with band energies (8 atoms, 6×6×6 k-mesh, bands at 4 k-points): 6 s on 4 vCPUs (AMD EPYC).", "Our DFT code, r²SCAN DFPT Γ-point phonons, permittivity and Born charges with their ground state (8 atoms, 128 k-points, 128-point k-mesh for the density and further k-points of its own for the field's response): 12 s on 16 vCPUs (AMD EPYC).", "pydefect, finite-size charge corrections, 42 runs: 2 to 3 s each on 4 vCPUs, summing to 99 s.", "Its runs, timed or not, include those on the perfect crystal, and any on an element, but not those behind its hull of competing phases."]}}